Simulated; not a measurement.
{"formula": "CaSF", "space_group": "Cmce", "property": "effective masses", "method": {"name": "r²SCAN without spin–orbit coupling or phonons, as the bare bands' conductivity masses, averaged over each edge's carriers at 300 K", "program": "The DFT code and BoltzTraP2 26.3.1", "known_error": "In our tests against HSE06 with spin–orbit coupling, r²SCAN's mean masses were 8% off for the electrons of 12 semiconductors and 13% off for the holes of nine, which were mostly too light."}, "notes": ["A carrier's mass is the harmonic mean over directions.", "The distance to the next band is the least at one k-point, among the states within 0.1 eV of the edge.", "Values are capped at 50 mₑ. A heavier mass is only rough, and the interpolation's noise can make it far too light.", "Coordinates of k are in the reciprocal axes of the conventional cell.", "The remaining notes are on the crystal's structure and ground state.", "The gap in r²SCAN is typically 20 to 30% too narrow, by our tests."], "caution": "Some of these results are doubtful; see the notes after them.", "values": {"electron_mass_mₑ": 0.62, "electron_masses_by_direction_mₑ": {"along c": 0.41, "along b": 0.42, "along a": 36}, "electron_density_of_states_mass_mₑ": 9.1, "effective_density_of_conduction_states_at_300_K_per_cm3": 6.9e+20, "conduction_bottom_at": "near k = (1, 0.27, 0.26)", "distance_to_the_next_conduction_band_eV": 0.0, "hole_mass_mₑ": 0.64, "hole_masses_by_direction_mₑ": {"along b": 0.42, "along c": 0.44, "along a": "over 50"}, "hole_density_of_states_mass_mₑ": 1.5, "effective_density_of_valence_states_at_300_K_per_cm3": 4.7e+19, "valence_top_at": "zone-boundary point k = (1, 0, 0)", "distance_to_the_next_valence_band_eV": 1.63}, "structure": {"cell": {"a": 12.384, "b": 5.78, "c": 5.768}, "sites": [["Ca", "8d", 0.1505, 0, 0], ["S", "8f", 0, 0.1282, 0.3715], ["F", "8e", 0.25, 0.2635, 0.25]], "relaxed_in": "r²SCAN", "starting_structure": "a calculated one from the Alexandria database"}, "ground_state": {"method": "r²SCAN", "program": "dft", "energy_above_hull_meV_per_atom": 52, "magnetic_order": "none"}, "notes_on_the_results": {"notes": ["Holes, whose edge lies at the zone-boundary point k = (1, 0, 0): 0.42 mₑ along b, 0.44 along c and 51 along a, with a harmonic mean of 0.64. Their density-of-states mass, with all bands and valleys, is 1.53 mₑ. At the edge's own wavevector, the next band lies 1.74 eV lower. Among the states within 0.1 eV of the edge, that vertical distance falls to about 1.63 eV.", "HSE06 puts the conduction bottom near k = (0, 0.52, 0), so the electrons' masses may differ from these.", "A check of the slopes at some points suggests that the interpolation makes the electrons about 7% too light."]}, "run_times": {"this_property": ["r²SCAN single point with band energies, 2 runs (12 atoms, 48 k-points): 8 s (bands at 1 k-point) and 18 s (bands at 58 k-points) on 4 vCPUs (AMD EPYC).", "r²SCAN single point with band energies, 5 runs (12 atoms, 48 k-points): from 13 s (bands at 260 k-points) to 20 s (bands at 288 k-points) on 16 vCPUs (AMD EPYC), summing to 79 s.", "BoltzTraP2, band interpolation and Boltzmann transport (12 atoms, 3 bands, 828 irreducible k-points): 31 s on 4 vCPUs (AMD EPYC).", "Together these used 25 vCPU-minutes."]}}